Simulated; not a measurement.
{"formula": "Mg2B", "space_group": "R-3m", "property": "electric field gradients and quadrupole couplings", "method": {"name": "r²SCAN", "program": "dft", "known_error": "In our tests on 74 crystals, 83 quadrupole couplings of various elements lay typically 10% from the measured ones, and within 25% four times in five, though small ones can be far off."}, "notes": ["The gradients are for atoms at rest. Vzz is the tensor's principal value of largest size. A coupling is the size of eQVzz/h, for the isotope's tabulated quadrupole moment Q (Stone, IAEA, INDC(NDS)-0833, 2021). A site's number counts its element's sites in the structure's order."], "caution": "Some of these results are doubtful; see the notes after them.", "values": {"sites": {"Mg1": {"Vzz_1e21_V_per_m2": -0.18, "asymmetry": 0.0, "isotope": "25Mg", "quadrupole_coupling_size_MHz": 0.887, "highest_NQR_line_MHz": 0.266}, "Mg2": {"Vzz_1e21_V_per_m2": -0.26, "asymmetry": 0.0, "isotope": "25Mg", "quadrupole_coupling_size_MHz": 1.24, "highest_NQR_line_MHz": 0.373}, "B": {"Vzz_1e21_V_per_m2": 1.67, "asymmetry": 0.0, "Vzz_axis": "along c", "isotope": "11B", "quadrupole_coupling_size_MHz": 1.64, "highest_NQR_line_MHz": 0.82}}}, "structure": {"cell": {"a": 3.145, "c": 33.214}, "sites": [["Mg", "6c", 0, 0, 0.0494], ["Mg", "6c", 0, 0, 0.2054], ["B", "6c", 0, 0, 0.3329]], "relaxed_in": "r²SCAN", "starting_structure": "a calculated one from the Alexandria database"}, "ground_state": {"method": "r²SCAN", "program": "dft", "energy_above_hull_meV_per_atom": 20, "magnetic_order": "none"}, "notes_on_the_results": {"notes": ["By Löwdin's projections, B's p orbital along the axis of Vzz holds 1.03 electrons, and the two across it 1.00 each on average. These counts move charge from anions to cations, so they compare only between sites with like neighbours, and to about 0.03 electron. In our tests an imbalance of under 0.2 electron followed the gradient poorly.", "At Mg1 and Mg2, a coarser mesh of k-points may change the gradient by up to a quarter, or by 0.04 × 10²¹ V/m² where it is small."]}, "run_times": {"this_property": ["r²SCAN single point with electric field gradients (6 atoms, 5,292 k-points): 6 s on 16 vCPUs (AMD EPYC).", "r²SCAN single point with electric field gradients (6 atoms, 2,000 k-points): 10 s on 4 vCPUs (AMD EPYC).", "r²SCAN single point (6 atoms, 1,024 k-points): 9 s on 4 vCPUs (AMD EPYC).", "Together these used 2.9 vCPU-minutes."]}}